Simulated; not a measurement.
{"material": "amorphous Sc₂O₃ on monolayer MoTe₂", "family": "amorphous insulators on monolayer channels", "design": {"channel": "MoTe2", "host": "Sc", "guest": null, "share": 0.3, "nitrogen": 0}, "what": "one periodic stack of amorphous Sc₂O₃ and monolayer MoTe₂, with two interfaces", "formula": "Mo12Sc58H8O91Te24", "method": "A stack is periodic, with one perfect trigonal prismatic sheet of 12 formula units between the two faces of a film of the insulator. The film was melted and quenched alone by the learned potential PET-MAD, with every mass set to 25 u, and four hydrogens on each face, which extra anions balance (two H₂O in an oxide). Restraints kept it within 21 Å, the anions apart, and each hydrogen on an anion near its face. That potential, with D3's dispersion, laid the sheet on the film and set the stack's height. Then r²SCAN+rVV10 relaxed its atoms for up to about eight steps at Γ, and r²SCAN at one other k-point lined up the sheet and the film's middle by the potentials at their atoms. The insulator's edges are medians over 6 cells of the glass alone, which PET-MAD quenched and r²SCAN relaxed. They are from PBE0 with 1/ε∞ of exact exchange, in one snapshot of PET-MAD's zero-point and 300 K vibrations. The sheet is cut from the 2H crystal, as r²SCAN+rVV10 relaxes that. Its edges are the free sheet's in HSE06, each moved as spin–orbit coupling moves r²SCAN's. The code is our DFT code, but for the crystal, the spin–orbit shifts and the glass's ε∞, which are VASP's.", "check_against_measurements": {"summary": "This method failed its check, against 20 barriers for holes by photoemission on MoS₂ and WS₂ of one or more layers. A change of insulator was 1.31 eV off (root mean square), where 0.5 was allowed and predicting no change gives 1.28. The values were 1.0 eV off, and the worst, one each of TiO₂ and ZnO, 2.5 eV. Three changes of channel on silica were 0.95 eV off, against 0.57. Six conduction edges by internal photoemission were from 0.4 eV too low to 1.4 eV too high. These figures are from before hydrogen was tethered to the anions in the melt. The channel's gap, which the barrier for electrons subtracts, is unchecked, as are the density, the permittivity and the bonds.", "properties": {}}, "caveats": ["The barriers rest on the dipoles of the film's faces, which the potential and the assumed amount of hydrogen set, and the standard errors leave that out. The potential feels no long-range field, and nothing keeps a film unpolarised. So a stack's barriers are for the film's middle, between faces whose own can differ by 2 eV. An insulator that is grown on a sheet may meet it quite differently, and its screening of the sheet's gap isn't included.", "A stack has a gap if r²SCAN gives it over 0.3 eV at its one k-point. The others are averaged in, and the mean is unsound if they are the majority.", "By our own rule, a cell is partly crystallised if its cations' strongest Bragg peak is over half a perfect crystal's. Glassy ones have 0.15 to 0.4 of it, and some lie between.", "The hybrid's gaps of these glasses can miss those of real films by about 2 eV either way. Silica's is 9.9 eV against a measured 8.9 (Afanas'ev and Stesmans, 2000).", "The quick quench leaves defects in some films, such as molecules of water, or silicon with under four anions."], "this_stack": {"electron_barrier_ev": 2.571, "hole_barrier_ev": 1.833, "r2scan_gap_at_one_k_point_ev": 1.503}, "mean_of_all_stacks": {"electron_barrier_ev": 2.34, "hole_barrier_ev": 2.064, "percent_with_a_gap": 100.0}, "partly_crystallised": false, "strongest_bragg_peak_of_the_cations": 0.24, "closest_pair_across_without_hydrogen": {"atoms": "Te–O", "angstrom": 3.03}, "hydrogens_on_no_anion": 0, "oxygens_with_two_or_more_hydrogens": 0, "quench_ps": 14.4, "structure_from_learned_potential": {"lattice_angstrom": [[12.271, 0.0, 0.0], [-6.135, 10.627, 0.0], [0.0, 0.0, 23.872]], "sites_fractional": [["Mo", 0.1279, 0.6647, 0.0848], ["Te", 0.7946, 0.3314, 0.008], ["Te", 0.7942, 0.3306, 0.1576], ["Mo", 0.2958, 0.0036, 0.0846], ["Te", 0.9609, 0.6657, 0.011], ["Te", 0.9594, 0.6619, 0.1593], ["Mo", 0.1295, 0.1664, 0.0856], ["Te", 0.796, 0.8312, 0.0103], ["Te", 0.7962, 0.8336, 0.1615], ["Mo", 0.2977, 0.499, 0.0847], ["Te", 0.9629, 0.1636, 0.0092], ["Te", 0.961, 0.166, 0.16], ["Mo", 0.4632, 0.8326, 0.0842], ["Te", 0.1309, 0.4996, 0.0092], ["Te", 0.1262, 0.4936, 0.1577], ["Mo", 0.4633, 0.3326, 0.0852], ["Te", 0.1275, 0.9992, 0.0099], ["Te", 0.1296, 0.0007, 0.1609], ["Mo", 0.6293, 0.6664, 0.0858], ["Te", 0.2964, 0.3315, 0.01], ["Te", 0.2972, 0.3327, 0.1612], ["Mo", 0.7952, 0.9982, 0.085], ["Te", 0.4635, 0.6651, 0.0089], ["Te", 0.4614, 0.6664, 0.1604], ["Mo", 0.6278, 0.1634, 0.0835], ["Te", 0.2932, 0.834, 0.0111], ["Te", 0.2967, 0.8368, 0.1571], ["Mo", 0.793, 0.4973, 0.0838], ["Te", 0.4624, 0.1666, 0.0087], ["Te", 0.4645, 0.1662, 0.1601], ["Mo", 0.9624, 0.8332, 0.086], ["Te", 0.6278, 0.4998, 0.0098], ["Te", 0.6298, 0.4992, 0.1605], ["Mo", 0.9609, 0.3305, 0.0829], ["Te", 0.6294, 0.9973, 0.0084], ["Te", 0.6286, 0.9987, 0.1598], ["O", 0.8517, 0.1952, 0.6305], ["Sc", 0.0155, 0.5002, 0.5691], ["O", 0.1127, 0.7782, 0.7678], ["O", 0.5479, 0.7115, 0.5555], ["Sc", 0.7592, 0.1583, 0.5484], ["O", 0.8591, 0.5029, 0.5939], ["O", 0.9853, 0.9203, 0.3109], ["O", 0.0609, 0.7357, 0.8762], ["O", 0.6468, 0.7931, 0.4479], ["Sc", 0.0065, 0.7795, 0.3474], ["Sc", 0.4381, 0.719, 0.8321], ["O", 0.5233, 0.8757, 0.7855], ["Sc", 0.884, 0.5385, 0.6763], ["O", 0.863, 0.9039, 0.4895], ["Sc", 0.5707, 0.552, 0.5378], ["Sc", 0.9576, 0.9867, 0.7834], ["Sc", 0.5645, 0.9319, 0.3296], ["O", 0.7495, 0.6947, 0.5509], ["Sc", 0.1807, 0.2006, 0.7122], ["Sc", 0.2646, 0.5026, 0.5177], ["O", 0.3895, 0.1776, 0.4824], ["O", 0.6373, 0.1858, 0.502], ["Sc", 0.2942, 0.0022, 0.4323], ["Sc", 0.5146, 0.3616, 0.4472], ["O", 0.5513, 0.4972, 0.6193], ["O", 0.1698, 0.2572, 0.6328], ["O", 0.6719, 0.1897, 0.3349], ["O", 0.6548, 0.34, 0.4182], ["O", 0.3212, 0.4975, 0.6046], ["O", 0.1657, 0.3408, 0.4615], ["O", 0.5683, 0.3449, 0.3105], ["O", 0.4459, 0.9739, 0.2797], ["O", 0.4612, 0.576, 0.8061], ["O", 0.9125, 0.1596, 0.5075], ["O", 0.5624, 0.2664, 0.7781], ["Sc", 0.7829, 0.0043, 0.45], ["O", 0.3681, 0.79, 0.8927], ["O", 0.8406, 0.5882, 0.4868], ["O", 0.8904, 0.5385, 0.762], ["Sc", 0.0265, 0.495, 0.3489], ["O", 0.393, 0.6306, 0.4489], ["O", 0.0963, 0.3907, 0.5699], ["O", 0.3757, 0.7856, 0.3511], ["O", 0.8842, 0.0342, 0.3801], ["Sc", 0.0354, 0.1897, 0.5695], ["O", 0.017, 0.8716, 0.5727], ["O", 0.3643, 0.9845, 0.5789], ["O", 0.6268, 0.0738, 0.714], ["Sc", 0.162, 0.4295, 0.6549], ["O", 0.6405, 0.0944, 0.847], ["O", 0.5204, 0.8705, 0.6426], ["O", 0.413, 0.5124, 0.3303], ["Sc", 0.229, 0.9596, 0.7358], ["O", 0.9795, 0.7891, 0.4327], ["O", 0.885, 0.5729, 0.3198], ["O", 0.3628, 0.3276, 0.4009], ["Sc", 0.848, 0.176, 0.3425], ["Sc", 0.902, 0.6761, 0.5667], ["Sc", 0.8092, 0.896, 0.326], ["Sc", 0.5036, 0.1937, 0.5498], ["Sc", 0.2675, 0.6776, 0.4169], ["Sc", 0.7254, 0.2271, 0.6708], ["O", 0.8743, 0.6979, 0.6558], ["O", 0.6012, 0.5541, 0.449], ["O", 0.2535, 0.6848, 0.2595], ["Sc", 0.6716, 0.6435, 0.6663], ["O", 0.3912, 0.2086, 0.61], ["O", 0.6083, 0.1593, 0.61], ["Sc", 0.7873, 0.7219, 0.4527], ["O", 0.4493, 0.0843, 0.3865], ["O", 0.2663, 0.6801, 0.7966], ["O", 0.051, 0.5311, 0.6609], ["O", 0.866, 0.8013, 0.7902], ["O", 0.2854, 0.8454, 0.6846], ["Sc", 0.4209, 0.6847, 0.6199], ["Sc", 0.835, 0.0396, 0.6712], ["O", 0.1963, 0.9328, 0.5044], ["Sc", 0.3917, 0.3339, 0.3165], ["Sc", 0.4846, 0.1441, 0.3082], ["O", 0.9112, 0.0161, 0.5996], ["Sc", 0.0093, 0.631, 0.4538], ["O", 0.0671, 0.6777, 0.5388], ["O", 0.0953, 0.7807, 0.2687], ["O", 0.1596, 0.075, 0.4236], ["O", 0.987, 0.0616, 0.7048], ["Sc", 0.6198, 0.1394, 0.4201], ["Sc", 0.2236, 0.0339, 0.5844], ["O", 0.1091, 0.6814, 0.3796], ["O", 0.1878, 0.364, 0.7309], ["Sc", 0.2116, 0.3817, 0.3759], ["Sc", 0.2737, 0.8441, 0.3067], ["Sc", 0.1518, 0.0743, 0.3368], ["Sc", 0.7354, 0.382, 0.3428], ["Sc", 0.5148, 0.0821, 0.7808], ["Sc", 0.98, 0.3259, 0.4576], ["O", 0.5675, 0.7673, 0.3211], ["O", 0.527, 0.6699, 0.6944], ["O", 0.1543, 0.9987, 0.6629], ["O", 0.602, 0.9657, 0.4129], ["Sc", 0.5098, 0.8063, 0.488], ["Sc", 0.3628, 0.358, 0.6084], ["Sc", 0.4994, 0.2762, 0.695], ["O", 0.3796, 0.4015, 0.5209], ["O", 0.8066, 0.1861, 0.4229], ["O", 0.3242, 0.1486, 0.2971], ["Sc", 0.9654, 0.9007, 0.6463], ["O", 0.7079, 0.3783, 0.6908], ["O", 0.1254, 0.5402, 0.4727], ["O", 0.65, 0.5577, 0.7406], ["Sc", 0.2358, 0.802, 0.8374], ["O", 0.8921, 0.3578, 0.2953], ["Sc", 0.2579, 0.8152, 0.5373], ["Sc", 0.7035, 0.4452, 0.7784], ["O", 0.8937, 0.0525, 0.8489], ["Sc", 0.2532, 0.2361, 0.4725], ["O", 0.0221, 0.3276, 0.3726], ["O", 0.3431, 0.8429, 0.4636], ["Sc", 0.5923, 0.8535, 0.7133], ["O", 0.1451, 0.0592, 0.7732], ["O", 0.7489, 0.8418, 0.6533], ["O", 0.5981, 0.3823, 0.5257], ["O", 0.216, 0.5418, 0.3523], ["O", 0.7498, 0.5734, 0.8415], ["Sc", 0.5624, 0.655, 0.3887], ["O", 0.1962, 0.9247, 0.3581], ["O", 0.3181, 0.6922, 0.5547], ["O", 0.632, 0.7913, 0.856], ["O", 0.6738, 0.9684, 0.5283], ["O", 0.7576, 0.7311, 0.3689], ["O", 0.1914, 0.2545, 0.3201], ["Sc", 0.0439, 0.9505, 0.4861], ["Sc", 0.6987, 0.9645, 0.8282], ["O", 0.3386, 0.9719, 0.8069], ["Sc", 0.3804, 0.5047, 0.7339], ["O", 0.292, 0.5987, 0.6908], ["O", 0.1438, 0.1223, 0.5358], ["Sc", 0.3752, 0.6456, 0.3035], ["O", 0.3798, 0.3389, 0.7033], ["O", 0.7662, 0.9609, 0.7526], ["O", 0.9058, 0.455, 0.4134], ["Sc", 0.7442, 0.8586, 0.5614], ["Sc", 0.9389, 0.6911, 0.809], ["O", 0.88, 0.353, 0.5228], ["Sc", 0.6693, 0.6663, 0.8122], ["Sc", 0.7578, 0.3991, 0.4912], ["O", 0.4136, 0.0921, 0.7079], ["Sc", 0.4523, 0.9863, 0.6509], ["Sc", 0.1941, 0.6793, 0.7188], ["O", 0.7436, 0.0131, 0.2966], ["H", 0.8712, 0.3552, 0.2562], ["H", 0.8877, 0.5876, 0.2799], ["H", 0.1822, 0.6451, 0.2357], ["H", 0.0857, 0.8458, 0.2507], ["H", 0.4265, 0.8593, 0.9155], ["H", 0.0335, 0.7087, 0.9141], ["H", 0.6766, 0.161, 0.8738], ["H", 0.9347, 0.0846, 0.8843]]}, "structure_after_r2scan": {"lattice_angstrom": [[12.271, 0.0, 0.0], [-6.135, 10.627, 0.0], [0.0, 0.0, 23.872]], "sites_fractional": [["Mo", 0.1001, 0.6707, 0.0842], ["Te", 0.7658, 0.3362, 0.0077], ["Te", 0.7643, 0.335, 0.1576], ["Mo", 0.2666, 0.0095, 0.0832], ["Te", 0.9315, 0.6711, 0.0108], ["Te", 0.9304, 0.6681, 0.1586], ["Mo", 0.1005, 0.1709, 0.0844], ["Te", 0.7687, 0.8378, 0.0087], ["Te", 0.7684, 0.8391, 0.1605], ["Mo", 0.2668, 0.5041, 0.0843], ["Te", 0.9338, 0.1702, 0.0087], ["Te", 0.9328, 0.1708, 0.1595], ["Mo", 0.4366, 0.8391, 0.0833], ["Te", 0.1013, 0.5054, 0.0081], ["Te", 0.0975, 0.5015, 0.1582], ["Mo", 0.4363, 0.3402, 0.0836], ["Te", 0.0991, 0.0055, 0.0079], ["Te", 0.102, 0.0069, 0.1605], ["Mo", 0.6039, 0.6699, 0.0843], ["Te", 0.2671, 0.338, 0.0089], ["Te", 0.2685, 0.3381, 0.1596], ["Mo", 0.7661, 0.0037, 0.084], ["Te", 0.4359, 0.6697, 0.0093], ["Te", 0.4369, 0.6714, 0.1585], ["Mo", 0.5994, 0.1673, 0.0828], ["Te", 0.2663, 0.8401, 0.0096], ["Te", 0.2703, 0.8439, 0.1563], ["Mo", 0.7622, 0.5015, 0.0833], ["Te", 0.4344, 0.1728, 0.0076], ["Te", 0.4361, 0.1725, 0.1587], ["Mo", 0.9353, 0.8408, 0.085], ["Te", 0.6001, 0.5049, 0.0069], ["Te", 0.6005, 0.5035, 0.1605], ["Mo", 0.9332, 0.3372, 0.083], ["Te", 0.6011, 0.0025, 0.0072], ["Te", 0.6009, 0.0036, 0.1601], ["O", 0.8331, 0.1909, 0.6361], ["Sc", 0.0422, 0.5135, 0.5671], ["O", 0.1151, 0.7728, 0.7718], ["O", 0.5421, 0.71, 0.5524], ["Sc", 0.7869, 0.1641, 0.5502], ["O", 0.8697, 0.508, 0.5868], ["O", 0.9941, 0.9224, 0.3086], ["O", 0.0576, 0.72, 0.8787], ["O", 0.6607, 0.7909, 0.4432], ["Sc", 0.0117, 0.7807, 0.3455], ["Sc", 0.4379, 0.7109, 0.833], ["O", 0.5244, 0.8685, 0.7864], ["Sc", 0.8912, 0.5407, 0.6708], ["O", 0.8738, 0.9056, 0.4892], ["Sc", 0.5703, 0.5515, 0.5342], ["Sc", 0.9583, 0.9809, 0.7836], ["Sc", 0.5741, 0.9364, 0.3324], ["O", 0.7517, 0.6945, 0.5466], ["Sc", 0.186, 0.1947, 0.7121], ["Sc", 0.2712, 0.5005, 0.5186], ["O", 0.4009, 0.1814, 0.48], ["O", 0.6485, 0.1833, 0.5146], ["Sc", 0.3014, 0.0107, 0.4315], ["Sc", 0.5342, 0.3594, 0.4409], ["O", 0.5564, 0.4997, 0.6164], ["O", 0.173, 0.2517, 0.6335], ["O", 0.6845, 0.1941, 0.3401], ["O", 0.6831, 0.3378, 0.4301], ["O", 0.3262, 0.4927, 0.6106], ["O", 0.1733, 0.3418, 0.4608], ["O", 0.5772, 0.3505, 0.333], ["O", 0.4557, 0.98, 0.2838], ["O", 0.4635, 0.571, 0.8046], ["O", 0.9286, 0.1633, 0.5061], ["O", 0.6154, 0.2486, 0.7629], ["Sc", 0.8006, 0.0089, 0.4499], ["O", 0.3739, 0.7886, 0.8947], ["O", 0.8448, 0.5859, 0.4837], ["O", 0.8968, 0.5399, 0.7569], ["Sc", 0.0418, 0.4993, 0.3431], ["O", 0.3988, 0.6272, 0.4496], ["O", 0.1041, 0.3863, 0.5698], ["O", 0.3871, 0.7889, 0.3524], ["O", 0.8965, 0.037, 0.3787], ["Sc", 0.0531, 0.1901, 0.5674], ["O", 0.0233, 0.8769, 0.5712], ["O", 0.3653, 0.9797, 0.5799], ["O", 0.6198, 0.0468, 0.7112], ["Sc", 0.1652, 0.4266, 0.6565], ["O", 0.6415, 0.0806, 0.8484], ["O", 0.5133, 0.8631, 0.64], ["O", 0.4282, 0.5178, 0.3275], ["Sc", 0.2287, 0.9537, 0.7404], ["O", 0.9871, 0.7893, 0.4307], ["O", 0.8934, 0.5741, 0.3201], ["O", 0.3734, 0.3353, 0.4026], ["Sc", 0.8577, 0.1791, 0.3424], ["Sc", 0.9102, 0.6829, 0.5628], ["Sc", 0.8175, 0.8987, 0.3247], ["Sc", 0.5019, 0.189, 0.5512], ["Sc", 0.2771, 0.6761, 0.4172], ["Sc", 0.7146, 0.2242, 0.6836], ["O", 0.8794, 0.7004, 0.6519], ["O", 0.6097, 0.5502, 0.446], ["O", 0.2731, 0.6948, 0.2567], ["Sc", 0.6743, 0.6414, 0.6649], ["O", 0.382, 0.2, 0.6079], ["O", 0.5802, 0.1761, 0.6288], ["Sc", 0.7951, 0.7222, 0.4509], ["O", 0.4655, 0.0831, 0.3925], ["O", 0.2664, 0.6732, 0.8], ["O", 0.0562, 0.53, 0.6589], ["O", 0.8672, 0.7946, 0.7922], ["O", 0.2852, 0.8406, 0.6888], ["Sc", 0.4165, 0.68, 0.6204], ["Sc", 0.8367, 0.0399, 0.6723], ["O", 0.2055, 0.9313, 0.5018], ["Sc", 0.4041, 0.3386, 0.3196], ["Sc", 0.4989, 0.1489, 0.316], ["O", 0.915, 0.0233, 0.5994], ["Sc", 0.0137, 0.6276, 0.4502], ["O", 0.072, 0.6836, 0.5334], ["O", 0.103, 0.7786, 0.268], ["O", 0.1721, 0.08, 0.4219], ["O", 0.9892, 0.0586, 0.7053], ["Sc", 0.6364, 0.1438, 0.4286], ["Sc", 0.223, 0.0265, 0.5849], ["O", 0.1223, 0.6855, 0.3771], ["O", 0.1955, 0.3588, 0.7309], ["Sc", 0.2212, 0.3839, 0.3758], ["Sc", 0.2818, 0.845, 0.3081], ["Sc", 0.1624, 0.0769, 0.3349], ["Sc", 0.7567, 0.3863, 0.3532], ["Sc", 0.5172, 0.0581, 0.7805], ["Sc", 0.9921, 0.3322, 0.456], ["O", 0.5797, 0.7724, 0.3207], ["O", 0.5292, 0.6682, 0.6917], ["O", 0.1552, 0.9937, 0.6643], ["O", 0.616, 0.9674, 0.4156], ["Sc", 0.5278, 0.8125, 0.4812], ["Sc", 0.3686, 0.3579, 0.6096], ["Sc", 0.5005, 0.2588, 0.6842], ["O", 0.3786, 0.4036, 0.5231], ["O", 0.8191, 0.1878, 0.4244], ["O", 0.3414, 0.1552, 0.2996], ["Sc", 0.9687, 0.9019, 0.6461], ["O", 0.7171, 0.3957, 0.6833], ["O", 0.1321, 0.5399, 0.4713], ["O", 0.6511, 0.5575, 0.7396], ["Sc", 0.2354, 0.7938, 0.8413], ["O", 0.9006, 0.3568, 0.2936], ["Sc", 0.2637, 0.811, 0.5374], ["Sc", 0.7116, 0.4412, 0.7703], ["O", 0.8959, 0.0453, 0.8498], ["Sc", 0.2678, 0.2433, 0.4723], ["O", 0.0337, 0.3302, 0.3702], ["O", 0.3616, 0.833, 0.4689], ["Sc", 0.5925, 0.8518, 0.7115], ["O", 0.1452, 0.0531, 0.7748], ["O", 0.7519, 0.8429, 0.6514], ["O", 0.5928, 0.3794, 0.5271], ["O", 0.2288, 0.5447, 0.3498], ["O", 0.7505, 0.5596, 0.8384], ["Sc", 0.5776, 0.6514, 0.3836], ["O", 0.2059, 0.9292, 0.3566], ["O", 0.2754, 0.6585, 0.5659], ["O", 0.6312, 0.7811, 0.8572], ["O", 0.6887, 0.9707, 0.5266], ["O", 0.7703, 0.7299, 0.365], ["O", 0.2048, 0.2578, 0.3202], ["Sc", 0.0537, 0.9524, 0.4833], ["Sc", 0.7014, 0.953, 0.8292], ["O", 0.3408, 0.9636, 0.8108], ["Sc", 0.3884, 0.5003, 0.7313], ["O", 0.2937, 0.5949, 0.6942], ["O", 0.155, 0.1208, 0.5334], ["Sc", 0.3884, 0.6514, 0.3029], ["O", 0.3881, 0.3318, 0.7012], ["O", 0.7676, 0.9527, 0.7528], ["O", 0.9233, 0.4578, 0.4068], ["Sc", 0.7494, 0.8588, 0.5613], ["Sc", 0.9394, 0.6829, 0.8099], ["O", 0.8967, 0.3575, 0.5226], ["Sc", 0.6707, 0.6568, 0.8125], ["Sc", 0.7645, 0.4055, 0.5099], ["O", 0.408, 0.0842, 0.7136], ["Sc", 0.4478, 0.9798, 0.6537], ["Sc", 0.1941, 0.6728, 0.722], ["O", 0.7521, 0.0172, 0.2968], ["H", 0.8627, 0.3507, 0.2575], ["H", 0.8843, 0.5852, 0.2806], ["H", 0.1944, 0.6499, 0.2371], ["H", 0.0937, 0.844, 0.2498], ["H", 0.436, 0.866, 0.9119], ["H", 0.0261, 0.6941, 0.9161], ["H", 0.6896, 0.1607, 0.8666], ["H", 0.9383, 0.082, 0.8844]]}, "definitions": "The barrier for holes is the channel's valence edge less the insulator's, and that for electrons is the insulator's conduction edge less the channel's. By our own rule, the glass's valence edge passes over one filled level for every 20 anions, which in oxides usually puts it 0.2 to 0.7 eV under the highest, and with nitrogen can put it further. Its conduction edge passes over up to as many empty levels that are spread over fewer than ten atoms.", "run_times": ["r²SCAN and HSE06 on the channel in our DFT code, 2 runs (3 to 12 atoms): 17 to 235 s each on 16 vCPUs (AMD EPYC, Intel Xeon).", "melt, quench and vibrations of the glass with PET-MAD, 6 runs (105 atoms): 959 to 2,937 s each on 4 vCPUs (AMD EPYC, Intel Xeon).", "r²SCAN relaxation of the glass in our DFT code, 6 runs (105 atoms): 75 to 466 s each on 16 vCPUs (AMD EPYC, Intel Xeon).", "levels of the glass in our DFT code, once with HSE06 and twice with dielectric-dependent PBE0, 6 runs (105 atoms): 253 to 497 s each on 16 vCPUs (AMD EPYC).", "melt and quench of the film with PET-MAD, 16 runs (157 atoms): 1,163 to 3,237 s each on 4 vCPUs (AMD EPYC, Intel Xeon).", "relaxation of the sheet on the film with PET-MAD and D3, 16 runs (193 atoms): 324 to 1,124 s each on 4 vCPUs (AMD EPYC, Intel Xeon).", "r²SCAN+rVV10 relaxation of the stack in our DFT code, 16 runs (193 atoms): 97 to 194 s each on 16 vCPUs (AMD EPYC)."]}